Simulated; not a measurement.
{"formula": "Ca2Au9Bi", "space_group": "R-3m", "property": "Bader charges", "method": {"name": "r²SCAN, with Bader's analysis of the density", "program": "our DFT code", "known_error": "In our tests on over 100 crystals, our DFT code's and VASP's mean charges of an element differed by 0.01 e in the median, and by about 0.3 e at most, in perchlorates, where our DFT code's match a calculation with all the electrons."}, "notes": ["Sites are numbered by element in the order of the structure's list, and are given only where an element's atoms differ by 0.05 e or more.", "A Bader charge is not an oxidation state: in a salt it's usually smaller, and in an alloy it also counts how the atoms share the space.", "Our own script averages the atoms' charges, and gives any maximum of the density on a bond between two like atoms of a non-metal or metalloid to those atoms.", "Electrons between the atoms, as in an electride, count as an atom's unless the density has a maximum there.", "The values leave out spin–orbit coupling."], "structure": {"cell": {"a": 5.651, "c": 27.186}, "sites": [["Ca", "6c", 0, 0, 0.365], ["Au", "3a", 0, 0, 0], ["Au", "6c", 0, 0, 0.1669], ["Au", "18h", 0.1638, 0.8362, 0.7476], ["Bi", "3b", 0, 0, 0.5]], "relaxed_in": "r²SCAN", "starting_structure": "a calculated one from the Alexandria database"}, "values": {"mean_charges_e": {"Ca": 1.46, "Au": -0.36, "Bi": 0.35}, "charges_of_unlike_sites_e": {"Au1": -0.48, "Au2": -0.2, "Au3": -0.4}, "mean_basin_volumes_Å3": {"Ca": 13.9, "Au": 21.6, "Bi": 28.1}}, "ground_state": {"method": "r²SCAN", "program": "our DFT code", "energy_above_hull_meV_per_atom": 55, "magnetic_order": "none"}, "run_times": {"this_property": ["Our DFT code, r²SCAN single point with Bader charges (12 atoms, 392 k-points): 56 s on 4 vCPUs (Intel Xeon)."]}}